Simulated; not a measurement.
{"material": "amorphous Ta₆₃Ge₂₁Si₉W₇ oxide", "family": "optical oxide films and glasses", "design": {"base": "Ta", "second": "W", "second_percent": 7, "third": "Ge", "third_percent": 21, "fourth": "Si", "fourth_percent": 9}, "nominal_atomic_percent": {"Ge": 6.2, "O": 70.46, "Si": 2.66, "Ta": 18.61, "W": 2.07}, "method": "One cell of this glass, which learned potentials quenched from the melt and DFT then relaxed. One cell's values scatter about the glass's. Springs kept the hot anions from pairing. So fast a quench leaves more disorder than a real glass has, and the composition may really crystallise or unmix. VASP then calculated the cells in r²SCAN+rVV10 at one k-point, without spin. A cell counts as relaxed if no force is over 0.15 eV/Å. A learned potential proposes how the ions follow a strain or a field, and directions in which it slides are pinned. That can leave one cell's modulus a fifth too high. The moduli are Voigt's averages, an upper bound. Neighbours are counted within 1.32 times the cation's usual distance to its three nearest anions, and their means are over the cations. The mean bond length averages each kind of bond's median. The formation energy is from the elements' crystals and molecules, whose runs had their own cutoff and k-meshes, with no correction. The electrons' responses are plain r²SCAN's. The spectrum is of independent electrons on a finer mesh, with the empty bands raised by HSE06's shift. Tauc's line is fitted where α is 30,000 to 200,000 per cm, and no gap is given where it ends well below the cells' lowest transitions. The index is at 633 nm, from ε∞ in a finite field, with that spectrum's dispersion.", "check_against_measurements": {"summary": "Against measurements on dense films and bulk glasses of oxides and oxynitrides, this method's mean error, and its root-mean-square error in a change, were: density 1% low and 5% (45 cases); Young's modulus 18% low and 21% (29 cases); index 1% high and 3% (34 cases); dielectric constant κ 3% low and 37% (76 cases); Tauc gap 13% low and 23% (31 cases, and 1 with no value). Over amorphous materials of all sorts, they were 1% high and 2% for 50 bond lengths, and 1% high and 13% for 53 coordination numbers. No formation energy or thermal conductivity was compared.", "properties": {"density": {"bar": "met", "least_change_taken_as_resolved": "12%"}, "Young's modulus": {"bar": "missed, with an error in a change of 21% (23% among films), against a bar of 11% and 64% for predicting no change", "least_change_taken_as_resolved": "26%"}, "refractive index": {"bar": "missed, with an error in a change of 4.1% among films, against a bar of 3.5% and 19% for predicting no change", "least_change_taken_as_resolved": "7%"}, "dielectric constant κ": {"bar": "missed, with an error in a change of 37% (45% among films), against a bar of 15% and 90% for predicting no change", "least_change_taken_as_resolved": "57%"}, "Tauc gap": {"bar": "missed, with an error in a change of 23%, against a bar of 9% and 39% for predicting no change", "least_change_taken_as_resolved": "26%"}, "mean bond length": {"bar": "missed, with an error in a change of 2.7% among films, against a bar of 2% and 22% for predicting no change", "least_change_taken_as_resolved": "4%"}, "mean coordination number": {"bar": "missed, with an error in a change of 13% (15% among films), against a bar of 10% and 69% for predicting no change", "least_change_taken_as_resolved": "17%"}}}, "atoms_in_the_cell": {"Ge": 6, "O": 69, "Si": 3, "Ta": 18, "W": 2}, "density_g_per_cm3": 6.214, "youngs_modulus_gpa": 63.778, "mean_coordination": 5.0, "mean_bond_length_angstrom": 1.877, "formation_energy_ev_per_atom": -2.699, "static_dielectric_constant": 12.372, "refractive_index": 1.944, "tauc_gap_ev": 4.6, "bulk_modulus_gpa": 40.062, "shear_modulus_gpa": 25.828, "electronic_dielectric_constant": 3.64, "hse06_gap_between_levels_at_gamma_ev": 4.594, "failures": [], "structure_from_the_learned_potential": {"cubic_cell_side_angstrom": 11.369, "positions_angstrom": {"Ge": [[2.631, 0.543, 6.239], [11.089, 10.686, 5.607], [4.576, 5.076, 11.3], [11.006, 4.964, 9.744], [4.835, 2.063, 4.601], [6.187, 4.894, 4.592]], "O": [[8.445, 1.772, 5.75], [1.876, 1.471, 7.523], [11.304, 6.55, 8.988], [9.425, 4.426, 9.253], [3.215, 1.87, 5.258], [5.748, 5.345, 1.149], [2.674, 8.032, 1.512], [9.524, 1.532, 0.956], [6.557, 7.811, 0.289], [8.343, 0.628, 8.47], [10.164, 5.162, 6.025], [8.326, 7.097, 6.007], [3.329, 8.245, 5.545], [11.102, 7.782, 1.377], [7.22, 2.901, 8.337], [0.694, 4.109, 7.521], [10.7, 0.1, 7.106], [2.8, 2.147, 9.997], [5.421, 4.363, 9.927], [10.06, 11.163, 4.321], [9.2, 10.582, 10.732], [0.636, 5.431, 2.613], [6.234, 6.325, 3.571], [7.661, 0.248, 3.328], [1.527, 8.396, 10.686], [3.538, 4.023, 8.031], [10.28, 3.931, 1.712], [7.981, 8.253, 2.354], [5.25, 3.604, 3.852], [11.04, 0.62, 9.702], [1.464, 10.945, 5.355], [3.981, 6.645, 10.797], [0.115, 10.287, 1.126], [9.659, 6.272, 3.709], [10.827, 5.85, 11.292], [7.707, 9.303, 4.699], [2.388, 10.527, 2.591], [8.016, 3.474, 0.03], [4.144, 6.805, 7.975], [1.161, 6.29, 6.078], [11.079, 8.97, 5.921], [3.789, 10.726, 6.806], [3.253, 4.127, 0.471], [6.879, 9.579, 9.629], [3.89, 9.082, 9.27], [10.708, 2.224, 3.713], [5.405, 5.139, 6.144], [8.214, 2.783, 2.784], [8.489, 5.757, 1.393], [6.967, 10.83, 6.583], [0.953, 4.007, 4.911], [10.896, 9.262, 9.236], [7.88, 4.694, 4.95], [1.101, 8.391, 3.841], [0.88, 3.777, 9.99], [5.316, 9.635, 2.94], [4.835, 0.801, 3.407], [1.976, 2.833, 2.392], [5.804, 8.497, 6.972], [1.943, 8.691, 7.533], [8.828, 9.394, 7.727], [9.145, 8.008, 10.791], [0.884, 1.457, 0.522], [4.186, 9.886, 0.496], [5.858, 1.973, 5.997], [7.181, 10.361, 1.027], [5.556, 0.815, 8.451], [3.853, 1.147, 0.996], [6.92, 5.638, 8.533]], "Si": [[0.37, 4.875, 6.15], [8.986, 5.876, 5.166], [8.899, 3.006, 1.34]], "Ta": [[4.094, 10.939, 2.112], [3.394, 8.415, 10.94], [9.812, 10.849, 8.64], [7.583, 4.138, 9.567], [1.435, 8.098, 5.814], [7.567, 8.826, 6.485], [3.898, 8.875, 7.314], [2.557, 2.343, 0.498], [5.071, 5.29, 7.964], [8.958, 1.438, 4.084], [0.494, 3.563, 3.143], [10.388, 6.059, 1.908], [11.061, 7.845, 10.37], [10.732, 0.343, 0.153], [7.158, 9.861, 2.981], [6.962, 6.665, 1.811], [1.222, 8.939, 2.114], [2.038, 3.048, 8.512]], "W": [[7.722, 9.228, 11.052], [6.836, 1.065, 7.361]]}}, "structure_relaxed_by_dft": {"cubic_cell_side_angstrom": 11.194, "positions_angstrom": {"Ge": [[2.455, 0.709, 6.098], [10.951, 10.527, 5.207], [4.53, 4.825, 11.058], [10.875, 4.888, 9.473], [4.707, 2.142, 4.583], [6.008, 4.872, 4.652]], "O": [[8.577, 1.865, 5.775], [1.574, 1.484, 7.409], [0.149, 6.517, 8.92], [9.229, 4.536, 9.041], [3.216, 2.167, 5.495], [5.536, 5.185, 1.212], [3.22, 7.725, 1.461], [9.341, 1.378, 1.053], [5.857, 7.723, 0.391], [8.351, 0.632, 8.326], [10.013, 5.189, 5.924], [8.078, 6.945, 6.042], [3.383, 8.225, 5.333], [10.974, 7.567, 1.389], [7.2, 2.933, 8.034], [0.491, 4.159, 7.654], [10.613, 11.094, 6.827], [2.723, 1.942, 9.912], [5.395, 3.89, 9.864], [9.691, 10.909, 4.08], [9.01, 10.452, 10.545], [0.477, 5.325, 2.8], [6.08, 6.326, 3.608], [7.229, 0.349, 3.53], [1.691, 8.1, 10.887], [3.321, 4.056, 8.117], [10.095, 3.831, 1.696], [7.802, 8.256, 1.87], [5.049, 3.678, 3.793], [10.919, 0.656, 9.569], [1.378, 11.183, 4.909], [4.132, 6.256, 10.099], [0.176, 9.95, 0.948], [9.305, 6.277, 3.629], [10.621, 5.712, 11.108], [7.64, 8.921, 4.502], [2.348, 10.26, 2.355], [7.933, 3.347, 11.173], [3.869, 6.828, 7.58], [1.315, 6.052, 5.937], [11.054, 8.798, 5.336], [3.577, 10.713, 6.702], [3.041, 4.155, 0.416], [6.729, 9.236, 9.654], [3.795, 8.869, 9.166], [10.507, 2.059, 3.57], [5.299, 4.979, 6.25], [7.984, 2.776, 2.738], [8.193, 5.679, 1.329], [7.14, 10.718, 6.3], [0.821, 3.698, 5.043], [10.887, 9.185, 9.262], [7.707, 4.592, 4.909], [1.408, 7.93, 3.473], [0.756, 3.588, 10.006], [5.235, 9.493, 2.943], [4.456, 0.776, 3.546], [2.054, 2.827, 2.5], [5.681, 8.555, 6.916], [1.797, 8.636, 7.195], [8.74, 9.171, 7.694], [9.04, 7.893, 10.698], [0.875, 1.416, 0.715], [4.283, 9.923, 0.379], [6.023, 1.983, 5.696], [7.054, 10.452, 1.066], [5.573, 0.79, 8.149], [3.964, 1.293, 1.063], [6.62, 5.68, 8.662]], "Si": [[0.342, 4.778, 6.156], [8.77, 5.82, 5.113], [8.743, 2.889, 1.312]], "Ta": [[4.07, 10.81, 2.065], [3.996, 8.151, 10.898], [9.807, 10.626, 8.429], [7.432, 4.082, 9.402], [1.544, 7.843, 5.46], [7.44, 8.748, 6.396], [3.727, 8.858, 7.218], [2.531, 2.328, 0.588], [4.788, 5.362, 8.024], [8.726, 1.466, 4.044], [0.486, 3.451, 3.201], [10.108, 5.907, 1.869], [11.04, 7.711, 10.372], [10.64, 0.3, 0.183], [7.056, 9.79, 2.952], [6.657, 6.584, 1.814], [1.514, 8.574, 1.754], [1.904, 2.93, 8.538]], "W": [[7.726, 9.184, 11.038], [6.918, 1.135, 7.159]]}}, "run_times": ["melt and quench on the learned potential PET-MAD-S 1.6 (with VASP's single points, to correct its pressure), 6 runs (98 to 102 atoms): 7,966 to 12,409 s each on 4 vCPUs (AMD EPYC).", "r²SCAN+rVV10 relaxation in VASP, 6 runs (98 to 102 atoms): 1,516 to 6,147 s each on 16 vCPUs (AMD EPYC).", "r²SCAN response to a field in VASP, 4 runs (98 to 102 atoms): 1,502 to 3,665 s each on 16 vCPUs (AMD EPYC, Intel Xeon).", "r²SCAN+rVV10 force constants in VASP, 4 runs (98 to 102 atoms): 951 to 1,950 s each on 16 vCPUs (AMD EPYC).", "r²SCAN+rVV10 elastic constants in VASP, 6 runs (98 to 102 atoms): 2,055 to 3,442 s each on 16 vCPUs (AMD EPYC).", "HSE06 levels in VASP, 4 runs (98 to 102 atoms): 296 to 512 s each on 16 vCPUs (AMD EPYC).", "r²SCAN optical spectrum in VASP, 4 runs (98 to 102 atoms): 635 to 1,153 s each on 16 vCPUs (AMD EPYC)."]}